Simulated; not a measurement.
{"formula": "PrMnGeO5", "space_group": "P-1", "property": "magnetic ordering temperature, exchange couplings and magnons", "method": {"name": "r²SCAN+U (U = 1.7 eV on Mn) fit to collinear orders' energies, with a classical Monte Carlo", "program": "Our DFT code and UppASD 6.0.2", "known_error": "On oxides and fluorides with a U it was mostly too low, and came within a quarter of the measured ordering temperature for 7 of 9 in our first test but only 1 of 11 in a second, where it gave 0.1 to 2 times the measured one, and it was far too high for a ferromagnetic iodide."}, "notes": ["The couplings are from the energies of collinear orders, with the relaxed crystal held. 22 runs were made, in cells of up to 32 atoms. The k-meshes have 24 to 48 points.", "The magnons are from linear spin-wave theory without anisotropy.", "The Curie–Weiss temperature is much rougher than an ordering temperature, and can have the wrong sign where couplings compete.", "A coupling's neighbours are the number of such pairs that an atom of its first site has, on average.", "With the same couplings, quantum spins S would have mean-field and Curie–Weiss temperatures (S + 1)/S times as large as these classical ones.", "With a U the couplings and magnons may still be too strong. Classical spins order too low, which can hide that in the temperature.", "An element's sites are numbered as they come in the structure.", "The remaining notes are on the crystal's structure and ground state.", "Pr is calculated as trivalent, with its 4f electrons held in the core, so their moment and levels are left out. Its PAW file is pslibrary's, regenerated with an added f projector that was set by agreement with VASP.", "Pr's filled 4f level can really lie above the anions' bands, and narrow the gap greatly.", "In our tests on oxides, the gap in r²SCAN with a U missed measured ones by 0.5 eV on average, and was about as often too wide as too narrow.", "r²SCAN+U can choose the wrong magnetic order, or give one to a crystal that really has none."], "structure": {"cell": {"a": 5.68, "b": 5.749, "c": 6.968, "alpha": 106.29, "beta": 99.29, "gamma": 107.34}, "sites": [["Pr", "2i", 0.3498, 0.6898, 0.2202], ["Mn", "1a", 0, 0, 0], ["Mn", "1b", 0, 0, 0.5], ["Ge", "2i", 0.3033, 0.662, 0.7333], ["O", "2i", 0.0632, 0.6709, 0.8655], ["O", "2i", 0.0624, 0.9151, 0.238], ["O", "2i", 0.2675, 0.3497, 0.577], ["O", "2i", 0.3241, 0.8662, 0.5891], ["O", "2i", 0.4234, 0.258, 0.0621]], "relaxed_in": "r²SCAN+U (U = 1.7 eV on Mn)", "starting_structure": "a calculated one from the Materials Project"}, "values": {"neel_temperature_without_4f_moments_K": 20, "mean_field_temperature_without_4f_moments_K": 34, "curie_weiss_temperature_without_4f_moments_K": 25, "model_keeps_the_order": true, "magnon_bandwidth_meV": 7.4, "fastest_magnon_speed_km_per_s": 0.8, "slowest_magnon_speed_km_per_s": 0.38, "mean_spins_with_what_they_induce_μB": {"Mn1": 4.0, "Mn2": 4.0}, "chief_couplings": [{"pair": "Mn1–Mn2", "distance_Å": 3.48, "neighbours": 2, "spins": "parallel", "J_meV": 3.04}, {"pair": "Mn1–Mn2", "distance_Å": 5.83, "neighbours": 2, "spins": "parallel", "J_meV": 0.36}, {"pair": "Mn1–Mn2", "distance_Å": 6.17, "neighbours": 2, "spins": "opposed", "J_meV": -0.07}, {"pair": "Mn1–Mn2", "distance_Å": 6.35, "neighbours": 2, "spins": "opposed", "J_meV": -0.08}, {"pair": "Mn1–Mn1", "distance_Å": 5.68, "neighbours": 2, "spins": "opposed", "J_meV": -0.81}, {"pair": "Mn1–Mn1", "distance_Å": 5.75, "neighbours": 2, "spins": "parallel", "J_meV": 0.3}, {"pair": "Mn1–Mn1", "distance_Å": 6.97, "neighbours": 2, "spins": "parallel", "J_meV": 0.27}, {"pair": "Mn2–Mn2", "distance_Å": 5.75, "neighbours": 2, "spins": "parallel", "J_meV": -0.13}, {"pair": "Mn2–Mn2", "distance_Å": 6.97, "neighbours": 2, "spins": "parallel", "J_meV": 0.3}]}, "ground_state": {"method": "r²SCAN+U", "program": "our DFT code", "energy_above_hull_meV_per_atom": 0, "magnetic_order_without_4f_moments": "antiferromagnetic"}, "notes_on_the_results": {"notes": ["They are fitted to E = −Σ J e·e over pairs of unit vectors, so a positive J favours parallel spins. There are 12 couplings, out to 7.0 Å, which take in those of longer bonds. Of the couplings, 3 are too small to tell from none, and taken as none. The fit misses the energies by 0.04 meV per spin, where those energies span 7.6 meV per spin. The 4f spins of Pr are left out, since those electrons are held in the core. So these results are for the other spins alone. In the real crystal the 4f spins couple to those, which can change the order, its temperature and its magnons, most where the other spins' own couplings are weak.", "All of one atom's couplings add up to: Mn1 +9.86, Mn2 +7.45 meV. In such a sum each counts as positive where it favours this order. In the model, parallel spins lie 1.1 meV per spin above this order, with the structure held.", "In the model this order is stable against every small turn, so no spiral, canting or other order lies lower."]}, "run_times": {"this_property": ["Our DFT code, r²SCAN+U single point, 22 runs (spin-polarised): from 8 s (16 atoms, 48 k-points) to 29 s (32 atoms, 24 k-points) on 16 vCPUs (AMD EPYC), summing to 6.6 min.", "UppASD, classical Heisenberg Monte Carlo temperature scan with the model's ground state and spin waves (4 spins and 26 couplings per cell, supercells of some thousands of spins): 23 s on 16 vCPUs (AMD EPYC).", "Together these used 1.9 vCPU-hours."]}}